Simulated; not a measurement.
{"formula": "Mg5FeCl12", "space_group": "C2/m", "property": "refractive index and optical absorption", "method": {"name": "r²SCAN+U+rVV10 by independent particles, moved to HSE06's gap, without excitons, local fields, phonons or spin–orbit coupling", "program": "dft", "known_error": "We have no test on magnets, and in our tests on 54 other crystals with direct gaps over 1.2 eV, it missed the refractive index measured below the gap by 3% on average."}, "notes": ["In a magnet one shift for all transitions is crude, and those within an ion's own shell, which colour many such crystals, are missing. Local fields would lower the index and the absorption most for light polarised perpendicular to its layers. In our tests on four layered semiconductors, that index less the one within the layers was 0.2 to 0.6 too high, so a large birefringence may be half the real one, and a small one many times too small or of the wrong sign.", "The onsets share the error of HSE06's gap. In our tests on 44 magnetic insulators of 3d metals, HSE06 missed the measured gap, mostly an edge of absorption, by 0.7 eV on average, and was usually too wide.", "Coordinates of k are in the reciprocal axes of the conventional cell.", "The remaining notes are on the crystal's structure and ground state.", "In our tests on five chlorides and bromides, the gap in r²SCAN with a U was up to 1.5 eV too narrow.", "r²SCAN+U+rVV10 can choose the wrong magnetic order, or give one to a crystal that really has none."], "caution": "Some of these results are doubtful; see the notes after them.", "values": {"refractive_index_at_long_wavelengths": 1.74, "electronic_permittivity": 3.02, "refractive_index_at_589_nm": 1.76, "refractive_index_at_589_nm_by_polarisation": {"perpendicular to the ab plane": 1.74, "along a": 1.77, "along b": 1.77}, "birefringence_at_long_wavelengths": 0.034, "birefringence_at_589_nm": 0.036, "abbe_number": 48, "onset_of_direct_absorption_at_1_per_μm_eV": 5.28, "onset_above_band_gap_eV": 1.52, "onset_of_direct_absorption_at_10_per_μm_eV": 7.28, "direct_absorption_at_589_nm_per_μm": 0, "efficiency_of_an_ideal_solar_cell_0.5_μm_thick_by_direct_absorption_percent": 0.0}, "structure": {"cell": {"a": 6.277, "b": 10.828, "c": 11.849, "beta": 79.83}, "sites": [["Mg", "2a", 0, 0, 0], ["Mg", "4g", 0, 0.3333, 0], ["Mg", "4h", 0, 0.1665, 0.5], ["Fe", "2d", 0, 0.5, 0.5], ["Cl", "4i", 0.1266, 0, 0.6175], ["Cl", "4i", 0.2941, 0, 0.1175], ["Cl", "8j", 0.1272, 0.3343, 0.6175], ["Cl", "8j", 0.2059, 0.1667, 0.8825]], "relaxed_in": "r²SCAN+U+rVV10 (U = 2.5 eV on Fe)", "starting_structure": "a guess, made by putting other elements into another crystal's structure, and relaxing or resizing it with learned potentials"}, "ground_state": {"method": "r²SCAN+U+rVV10", "program": "dft", "energy_above_hull_meV_per_atom": 1, "magnetic_order": "ferromagnetic", "kind_of_order_is_decided_in_this_method": false}, "notes_on_the_results": {"notes": ["Every transition is moved up by 0.61 eV, which makes the least direct gap 3.76 eV, as in HSE06. That is also its band gap. The calculated cell is nearly 3 copies of a smaller one, whose bands it folds together, so the least direct gap here may be an indirect gap of that smaller cell.", "The transition across r²SCAN+U+rVV10's least direct gap, at the zone-boundary point k = (0, 1, 0) in this cell's folded zone, is forbidden or nearly so: its Kane energy 2|p|²/m is under 0.01 eV. No transition at that point up to 3.0 eV higher has a mean Kane energy of 1 eV.", "Direct absorption that is under 1 per μm, but can still matter in a thick piece, begins at the least direct gap of 3.76 eV.", "Some polarisation reaches 1 per μm at 3.96 eV, but from 3.98 to 5.24 eV none does, and only at 5.32 eV do they all. The first polarisation lies along b and the last at 27° from c, 90° apart. In between, the strongest absorption falls back to 0.00 per μm, at 4.81 eV.", "Up to 11 eV, the mean ε₂, smoothed by 0.1 eV, has peaks of 0.37 at 6.2 eV and 6.6 at 9.9 eV.", "A weaker band lies below the main absorption, and the onset at 1 per μm may be either's.", "The remaining notes are on the crystal's structure and ground state.", "The magnetic order is undecided, since the lowest states are too close to rank with confidence.", "The gap depends on the order: in r²SCAN+U+rVV10 and on the same k-points, another state, with opposed spins and no net moment, has a gap that is 0.11 eV wider."]}, "run_times": {"this_property": ["HSE06 single point with band energies (18 atoms, 18 k-points, bands at 4 k-points, spin-polarised): 59 s on 16 vCPUs (Intel Xeon).", "r²SCAN+U+rVV10 single point with independent-particle optics (18 atoms, 108 k-points, 157 bands, k·p interpolation between the k-points, spin-polarised): 2.1 min on 16 vCPUs (Intel Xeon).", "r²SCAN+U+rVV10 single point with independent-particle optics (18 atoms, 108 k-points, 1 k-point for the optics, 40 empty bands, spin-polarised): 64 s on 16 vCPUs (Intel Xeon).", "Together these used 67 vCPU-minutes."]}}